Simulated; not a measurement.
{"formula": "V2RhGa", "space_group": "I4/mmm", "property": "Bader charges", "method": {"name": "r²SCAN, with Bader's analysis of the density", "program": "our DFT code", "known_error": "In our tests on over 100 crystals, our DFT code's and VASP's mean charges of an element differed by 0.01 e in the median, and by about 0.3 e at most, in perchlorates, where our DFT code's match a calculation with all the electrons."}, "notes": ["Sites are numbered by element in the order of the structure's list, and are given only where an element's atoms differ by 0.05 e or more.", "A Bader charge is not an oxidation state: in a salt it's usually smaller, and in an alloy it also counts how the atoms share the space.", "Our own script averages the atoms' charges, and gives any maximum of the density on a bond between two like atoms of a non-metal or metalloid to those atoms.", "Electrons between the atoms, as in an electride, count as an atom's unless the density has a maximum there.", "The remaining notes are on the crystal's structure and ground state.", "r²SCAN can give a metal moments that are too large, or that the real one lacks, and can choose the wrong order."], "values": {"mean_charges_e": {"V": 0.54, "Rh": -0.91, "Ga": -0.17}, "charges_of_unlike_sites_e": {"V1": 0.48, "V2": 0.6}, "mean_basin_volumes_Å3": {"V": 11.5, "Rh": 17.1, "Ga": 13.6}}, "structure": {"cell": {"a": 4.14, "c": 12.553}, "sites": [["V", "4c", 0, 0.5, 0], ["V", "4e", 0, 0, 0.1194], ["Rh", "4d", 0, 0.5, 0.25], ["Ga", "4e", 0, 0, 0.3702]], "relaxed_in": "r²SCAN", "starting_structure": "a calculated one from the Alexandria database"}, "ground_state": {"method": "r²SCAN", "program": "our DFT code", "energy_above_hull_meV_per_atom": 8, "magnetic_order": "antiferromagnetic"}, "run_times": {"this_property": ["Our DFT code, r²SCAN single point with Bader charges (8 atoms, 800 k-points, spin-polarised): 40 s on 16 vCPUs (AMD EPYC)."]}}